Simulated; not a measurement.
{"formula": "CuSeO3", "space_group": "Pnma", "property": "refractive index and optical absorption", "method": {"name": "r²SCAN by independent particles, moved to HSE06's gap, without excitons, local fields, phonons or spin–orbit coupling", "program": "dft", "known_error": "We have no test on magnets, and in our tests on 54 other crystals with direct gaps over 1.2 eV, it missed the refractive index measured below the gap by 3% on average."}, "notes": ["The onsets share the error of HSE06's gap. In our tests on nine magnetic oxides of copper, HSE06's gap was always wider than the measured one, by 1.4 eV on average.", "The remaining notes are on the crystal's structure and ground state.", "A real form can lie above another if it is made at high pressure or temperature. DFT can also misrank two forms, as r²SCAN puts rutile above anatase, and hcp Co above bcc.", "r²SCAN binds monovalent Cu in oxides too weakly against divalent Cu and the metal, by about 0.1 eV for each Cu atom in our test against measurement. So it makes Cu₂O unstable against CuO and Cu, though the real one is stable.", "r²SCAN can choose the wrong magnetic order, or give one to a crystal that really has none."], "caution": "Some of these results are doubtful; see the notes after them.", "structure": {"cell": {"a": 6.073, "b": 7.24, "c": 5.356}, "sites": [["Cu", "4a", 0, 0, 0], ["Se", "4c", 0.0453, 0.25, 0.4937], ["O", "4c", 0.068, 0.25, 0.1664], ["O", "8d", 0.2056, 0.0685, 0.5846]], "relaxed_in": "r²SCAN", "starting_structure": "a calculated one from the Materials Project"}, "values": {"refractive_index_at_long_wavelengths": 2.1, "electronic_permittivity": 4.42, "refractive_index_at_589_nm": 2.18, "refractive_index_at_589_nm_by_polarisation": {"along a": 2.17, "along b": 2.27, "along c": 2.09}, "birefringence_at_long_wavelengths": 0.156, "birefringence_at_589_nm": 0.186, "abbe_number": 18, "onset_of_direct_absorption_at_1_per_μm_eV": 3.68, "onset_above_band_gap_eV": 0.57, "onset_of_direct_absorption_at_10_per_μm_eV": 3.87, "direct_absorption_at_589_nm_per_μm": 0, "efficiency_of_an_ideal_solar_cell_0.5_μm_thick_by_direct_absorption_percent": 0.6}, "ground_state": {"method": "r²SCAN", "program": "dft", "energy_above_hull_meV_per_atom": 16, "magnetic_order": "ferromagnetic"}, "notes_on_the_results": {"notes": ["Every transition is moved up by 2.20 eV, which makes the least direct gap 3.54 eV, as in HSE06. The band gap in HSE06 is 3.11 eV, and without a phonon or the flip of a spin nothing is absorbed between the two.", "The transition across r²SCAN's least direct gap, at Γ, is forbidden or nearly so: its Kane energy 2|p|²/m is under 0.01 eV. The first transition at that point whose mean Kane energy is 1 eV or more lies 0.98 eV higher.", "The polarisations' onsets lie close together: their spread, from where one reaches 1 per μm to where all do, is 0.06 eV.", "Up to 11 eV, the mean ε₂, smoothed, has peaks of 4.6 at 4.1 eV, 1.7 at 6.0 eV, 4.9 at 8.1 eV and 4.6 at 10.2 eV.", "Sunlight (AM1.5G) offers 1.3 mA/cm² above the band gap of 3.11 eV, of which a film 500 nm thick on a mirror, with no reflection at its front, absorbs 0.2 by direct transitions. With only the radiative loss of a perfect absorber with that gap, a film's efficiency would be 0.6%. That is as uncertain as the absorption near the edge.", "The shift exceeds the gap that it corrects, so the strength of the absorption near the edge is uncertain. Where that absorption is strong, the index is uncertain too, even at long wavelengths. In a magnet one shift for all transitions is crude, and those within an ion's own shell, which colour many such crystals, are missing. Local fields, which are strong in a molecule or a molecular ion, would lower the index most along its bonds, and can halve the birefringence.", "The remaining notes are on the crystal's structure and ground state.", "The crystal lies 16 meV per atom above another structure of this formula, one from the Materials Project in space group Pbca.", "Without a U, the gap in r²SCAN of a compound with moments on an open d shell can be several times too narrow."]}, "run_times": {"this_property": ["HSE06 single point with band energies (20 atoms, 36 k-points, bands at 2 k-points, spin-polarised): 78 s on 16 vCPUs (Intel Xeon).", "r²SCAN single point with independent-particle optics, 2 runs (20 atoms, 256 k-points, spin-polarised): 45 s (1 k-point for the optics, 26 empty bands) and 9.2 min (54 empty bands) on 16 vCPUs (AMD EPYC).", "Together these used 3.0 vCPU-hours."]}}